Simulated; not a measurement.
{"property": "migration barrier of a dopant or an impurity", "host": "GeO2", "host_structure": "α-quartz", "guest": "Li", "defect": "interstitial Li", "charge": 1, "unpaired_electrons": 0, "choice_of_charge": "Only this charge was tried. It needn't be the stable one at a given Fermi level.", "definition": "The highest point of the lowest path that was found on which the guest can travel without end in at least one direction, counted from the defect's lowest form (a form is a relaxed local minimum), at a fixed charge and spin. As for diffusion in equilibrium, the path needn't pass through that form, though a guest that starts there has to get out of it first. The guest may take a host atom's site while that atom stays beside it (within 3.3 Å for the lowest form, unless the path has a lower one, and about 4.7 Å on the way, or 0.3 Å more in the larger cell). It leaves out the energy to form the defect, and any trapping at others.", "method": "Plane-wave PAW DFT in our DFT code, on the host's r²SCAN lattice, with the supercell fixed and all atoms free. Forms were relaxed from many starts and joined by climbing-image elastic bands, in r²SCAN at 420 eV, in 72 sites with one mean-value k-point. The search then went on from its low forms and hops in 243 sites with the Γ point. In all it took 85 relaxations and 38 bands in r²SCAN. r²SCAN's barrier is from single points on the deciding structures, at 520 eV with one mean-value k-point. HSE06's adds to each of those the change from r²SCAN to HSE06 in the 72-site cell, where both relaxed the forms and the bands. HSE06 had no search of its own. The barrier has no spin polarisation. Single points at 420 eV, with the searches' k-points, then tested the lowest form and the highest saddle against r²SCAN's triplet and, if that lay under 2.5 eV above, against a start with opposite spins. Warnings about magnetism can come from those. A charged cell has a uniform background, and no correction, which would nearly cancel in a barrier. There is no zero-point, thermal, spin–orbit or added dispersion term.", "known_errors": "Against measured barriers of interstitials, r²SCAN missed 13 in covalent semiconductors, mostly silicon, by 0.11 eV on average (at worst 0.75 too low); 5 of H, Li and He in TiO₂, SnO₂ and In₂O₃ by 0.42 eV on average (at worst 1.15 too low); and 10 loosely measured ones, most in nitrides, by 0.43 eV on average (at worst 1.15 too low). HSE06 did about as well. None was of a halogen or in HfO₂, ZrO₂ or Al₂O₃, and a measured barrier can include trapping or be along a harder direction. The search can miss a lower form or path. A second one, with other random starts and twice the effort, moved 3 of 97 barriers by over 0.1 eV. VASP, on the same structures, came within 0.02 eV of 18 r²SCAN barriers of closed-shell defects in hosts with a gap, on average, and 0.11 at worst.", "migration_barrier_eV": {"r2SCAN": 0.18, "HSE06": 0.19}, "r2SCAN_barrier_is_for_travel": "along [0 0 1]", "directions": {"about": "These are r²SCAN's as relaxed, and those by extent count from form A. Directions and planes are in the conventional cell, and stand for their equivalents, which together may span more dimensions than one path does. All but the lowest had a lighter search, and so are upper bounds.", "r2SCAN_barriers_by_extent_of_travel_eV": {"along [0 0 1]": 0.19, "in all three dimensions": 1.04}}, "path": {"about": "Structures and energies here are r²SCAN's as relaxed, before the final single points, and energies count from form A. A letter stands for all of a form's copies by symmetry, and a hop may be taken either way. Up to five of the lowest forms are listed, with those on the path. Other atoms than those named may lie well off their sites.", "forms": {"A": {"r2SCAN_energy_eV": 0.0, "is": "Li between the sites. Nearest to the guest are 4 O at 1.95 to 1.98 Å."}, "B": {"r2SCAN_energy_eV": 0.15, "is": "Li between the sites. Nearest to the guest are 4 O at 1.97 to 2.10 Å."}}, "hops": [{"hop": 1, "between": ["A", "A"], "largest_moves": "Li by 1.9 Å", "r2SCAN_energies_along_it_eV": [0.0, 0.08, 0.19, 0.1, 0.0], "is_the_highest": true}], "a_sequence_of_hops_that_repeats": [1], "at_the_highest_saddle": "Nearest to the guest are 2 O at 1.90 Å and 2 O at 2.10 Å."}, "r2SCAN_as_relaxed_by_sites_in_the_supercell_eV": {"72": 0.17, "243": 0.18, "72, for the larger cell's form and saddle": 0.17}, "structures": {"about": "The cells are the host's r²SCAN ones. The atoms are those within 4.5 Å of the guest, in Å from it, as r²SCAN relaxed them. The saddle needn't lie beside the lowest form.", "space_group": "P3_121 (152)", "conventional_cell_ang": [[4.986, 0.0, 0.0], [-2.493, 4.318, 0.0], [0.0, 0.0, 5.677]], "supercell_ang": [[-7.48, 12.955, 0.0], [-7.48, -12.955, 0.0], [0.0, 8.637, 17.032]], "lowest_form": ["Li 0.00 0.00 0.00", "O 0.31 1.84 0.55", "O -1.76 0.64 -0.54", "O 1.13 -1.05 -1.24", "O 0.33 -1.50 1.24", "Ge -1.32 2.27 0.01", "Ge 1.33 -2.31 0.01", "Ge 2.23 0.15 -1.92", "Ge -1.26 -1.86 1.93", "O 1.16 1.44 -2.38", "O -1.84 -0.28 2.40", "O 3.19 0.55 -0.52", "O -2.09 -2.49 0.53", "Ge 1.25 2.51 1.90", "Ge -2.82 0.16 -1.89", "O -1.79 -0.25 -3.24", "O 1.10 1.41 3.25", "O -1.41 3.27 -1.39", "O -2.14 2.85 1.41", "O 2.94 -2.53 0.57", "O 0.70 -3.82 -0.55", "O -1.33 -2.84 -2.36", "O 3.12 -0.27 2.38", "O 2.88 2.74 1.35", "O -3.84 -1.13 -1.33", "Ge 3.79 2.11 -0.01", "Ge -3.74 -2.23 0.02", "Ge -1.20 -1.81 -3.78", "Ge 2.15 0.13 3.79"], "highest_saddle": ["Li 0.00 0.00 0.00", "O 1.22 1.42 0.36", "O -1.84 -0.35 -0.37", "O 1.19 -1.00 1.42", "O 0.27 -1.53 -1.42", "Ge 2.38 0.24 1.00", "Ge -1.39 -1.94 -1.00", "O -1.75 0.57 2.23", "O 0.38 1.81 -2.23", "Ge -2.90 0.16 0.97", "Ge 1.31 2.59 -0.97", "O -1.48 -2.96 0.40", "O 3.30 -0.20 -0.40", "O -1.34 3.16 1.43", "O -2.07 2.74 -1.44", "Ge 1.26 -2.13 2.79", "Ge 1.22 -2.16 -2.79", "Ge -1.20 2.13 2.84", "Ge -1.24 2.11 -2.84", "O 0.45 1.91 3.34", "O -1.88 0.56 -3.34", "O 3.26 0.63 2.43", "O -2.17 -2.51 -2.43", "O -3.89 1.46 0.41", "O 0.69 4.10 -0.41", "Ge -0.36 -4.19 0.93", "Ge 3.81 -1.78 -0.94", "O -3.92 -1.14 1.49", "O 2.94 2.83 -1.49", "O 0.63 -3.66 2.26", "O 2.85 -2.38 -2.27", "O 0.40 -1.47 4.15", "O 1.07 -1.08 -4.16"]}, "warnings_in_any_run_including_those_set_aside": {"cutoff_below_recommended": "The cutoff of 420 eV is below the recommended 500 eV.", "neb_end_point": "The last end point is at least 0.121 eV higher than another geometry on the same side of the energy maximum, so the barrier from this end point is underestimated.", "lost_moment": "An atom or the cell lost its initial magnetic moment."}, "run_times": ["a first look at one charge, with several r²SCAN relaxations side by side, in our DFT code (73 atoms): 74 s on 16 vCPUs (AMD EPYC).", "a stretch of the search, which is many r²SCAN relaxations and elastic bands, in our DFT code, 3 runs (73 to 244 atoms): 510 to 2,380 s each on 16 vCPUs (AMD EPYC).", "r²SCAN single point, in our DFT code, 2 runs (73 atoms): 17 to 19 s each on 16 vCPUs (AMD EPYC).", "r²SCAN single point, at the higher cutoff and on the finer mesh, in our DFT code, 4 runs (244 atoms): 59 to 83 s each on 16 vCPUs (AMD EPYC).", "relaxations in r²SCAN and then in HSE06, in our DFT code, 2 runs (73 atoms): 60 to 83 s each on 16 vCPUs (AMD EPYC).", "elastic bands in r²SCAN and then in HSE06, with their ends' relaxations, in our DFT code, 2 runs (73 atoms): 240 to 292 s each on 16 vCPUs (AMD EPYC).", "HSE06 single point, in our DFT code (73 atoms): 46 s on 16 vCPUs (AMD EPYC).", "r²SCAN single points that test a closed shell against spin-polarised states, in our DFT code, 3 runs (73 to 244 atoms): 42 to 175 s each on 16 vCPUs (AMD EPYC)."]}